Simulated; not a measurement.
{"film": "amorphous In–Ga–Zn oxide (In:Ga:Zn = 1:2:1)", "defect": "an oxygen vacancy", "method": "Plane-wave PAW DFT in VASP 6.6.1, with the potentials In_d, Ga_d_GW, Zn, O and H, at 450 eV, in a periodic amorphous cell of about 72 metal atoms, made self-consistent at the one k-point (¼, ¼, ¼). Each run begins with a rough one in PBEsol, which in a charged cell gives a BRMIX warning, as it starts from neutral atoms. Every run is a single point at a structure that r²SCAN relaxed in our DFT code, in a cell that a learned potential had quenched. A defect's structure is a minimum from a search about one site. It needn't be the lowest there, nor its charge the stable one. The cell has one defect for about 100 O, and a uniform background cancels any charge. Its O are matched to the perfect film's by the least movement, which also names any vacant site, and a distance from the defect is from the nearest of that site and its H. r²SCAN and LAK are meta-GGAs, and HSE06 is a screened hybrid. A quadrupole coupling, as NMR sees it, is C_Q = eQV_zz/h, where V_zz is the largest principal value in size of the electric field gradient at the nucleus, with the atoms at rest and no spin. η is that tensor's asymmetry, from 0 to 1, and near 1 the sign of C_Q means little. Q is 2.85783 for ²H, −25.58 for ¹⁷O, 772 for ¹¹⁵In, 107 for ⁷¹Ga and 122 for ⁶⁷Zn, in mb (Pyykkö, Mol. Phys. 116, 1328, 2018), the last good to 8%. The cores are frozen, so their polarisation is left out. The atoms described are any H, any hydroxyl's O, the nearest metal to any H on metal and, where electrons are trapped, the nearby metal or pair of metals whose spheres gain most s electrons in r²SCAN. Beside an H, those must also match the metals that hold the electrons in our DFT code. If that leaves no O or no metal, the most changed one is added, which is that within 4 Å whose 1s level the defect moves most, up or down. In, Ga and Zn count as bonded to O within 2.65, 2.35 and 2.5 Å, and to H within 2.45, 2.2 and 2.25, and H to O within 1.3.", "film's_making": "The film is modelled by 8 cubic, periodic and stoichiometric cells of 171 atoms, with no surface and no hydrogen of their own. A learned potential cooled each from a melt, at 10 K/ps from 1,900 to 700 K, at no pressure. r²SCAN relaxed the cells to zero pressure, though a cube keeps a shear stress of about 1 GPa, and aged them: it put a vacancy (neutral, and +2) or a proton at each O, or a hydride beside each metal atom, relaxed, undid that and relaxed again, and kept any form that was over 0.04 eV lower with no O–O or metal–metal bond. A wider search can still find lower ones. A sputtered or ALD film isn't made so, and its structure may differ.", "known_errors": "Against PySCF's r²SCAN with all electrons in 11 small molecules, the gradients at In, Ga and Zn were on average 10 to 12% too small with the usual potentials, and 2 to 4% with semicore ones, which free the next s and p shells. With either they were about 4% too small at O, and 3% too large at H. In four cells of amorphous InGaZnO₄, semicore potentials raised In's by 10%, Ga's by 9% and Zn's by 4%. No value here is corrected for that. In five defects' cells with the usual potentials, a cutoff of 600 eV or four k-points moved an element's in r²SCAN by under 1% on average. No larger cell was tried, and no second code has repeated a film.", "lab_check": "Against seven measured couplings of Zn, Ga and O in crystalline oxides and hydroxides, r²SCAN's median miss was 20%, which misses our bar of 15%, LAK's 20% and HSE06's 18%. r²SCAN's were 20 to 26% too small at three Ga, 43% at the one Zn, and up to 17% too large at three O. With semicore potentials, which we tried afterwards, its median miss was 18%. We found none at In or H, or in a film.", "series": "Quadrupole couplings: oxygen vacancies in amorphous In–Ga–Zn oxide (In:Ga:Zn = 1:2:1)", "cell": {"name": "cell 1, site 136", "atoms_with_no_defect": "In18 Ga36 Zn18 O99", "side_Å": 12.86, "film's_density_g/cm³": 5.66}, "charge": "+2", "metals_about_the_vacant_site_in_the_perfect_film": "Ga3", "atoms_within_4_Å_of_the_defect_or_described_below,_by_their_numbers_in_this_cell,_xyz_in_Å": "the vacant site: 0.00 0.00 0.00; O 77: -0.54 -1.45 -0.64; Ga 45: -1.84 -0.04 -0.68; Ga 43: 1.12 -1.21 -1.32; Ga 48: 1.86 0.91 0.87; O 138: 1.08 2.00 -0.38; O 93: 2.39 -0.64 -0.08; Zn 61: -0.92 0.03 2.54; O 130: -2.43 -0.04 1.34; O 151: 0.87 1.03 2.43; O 146: -2.16 1.79 -0.32; O 116: 1.36 0.21 -2.57; O 148: -1.59 0.24 -2.53; O 89: -0.15 -1.71 2.61; Zn 59: -0.75 3.04 0.04; Ga 19: 1.58 2.02 -2.19; O 166: -3.24 -1.34 -0.63; In 3: -1.92 -3.14 -0.65; O 107: 1.66 -3.35 0.75; Ga 42: 1.54 -2.64 2.42; O 142: 2.04 -2.32 -2.43; Ga 30: -3.50 1.59 1.05", "nuclei": [{"nucleus": "¹⁷O of atom 77", "is": "the most changed O within 4 Å", "neighbours_(and_how_many_O_each_metal_has)": "Ga at 1.81 Å (4 O), Ga at 1.92 Å (5 O), In at 2.19 Å (6 O)", "from_the_defect_Å": 1.67, "in_the_perfect_film": "Ga at 1.82 Å (5 O), In at 2.11 Å (6 O), In at 2.16 Å (5 O)", "moved_from_there_Å": 1.36, "in_the_perfect_film_in_r²SCAN": {"C_Q_MHz": 4.65, "η": 0.43}, "C_Q_MHz": {"r²SCAN": 5.67, "LAK": 5.38, "HSE06": 5.86}, "η": {"r²SCAN": 0.29, "LAK": 0.26, "HSE06": 0.3}}, {"nucleus": "⁶⁷Zn of atom 59", "is": "the most changed metal within 4 Å", "neighbours": "O at 1.91, 1.94, 1.96 and 2.15 Å; nearest metal Ga at 2.90 Å", "from_the_defect_Å": 3.14, "in_the_perfect_film": "O at 1.91, 1.91, 1.94 and 2.26 Å; nearest metal In at 2.97 Å", "moved_from_there_Å": 0.98, "in_the_perfect_film_in_r²SCAN": {"C_Q_MHz": 34.3, "η": 0.28}, "C_Q_MHz": {"r²SCAN": 27.5, "LAK": 27.8, "HSE06": 27.8}, "η": {"r²SCAN": 0.58, "LAK": 0.58, "HSE06": 0.61}}], "other_atoms_within_4_Å": {"columns": "the atom (and its neighbours), its distance from the defect in Å, C_Q in MHz in the perfect film in r²SCAN, the same here in r²SCAN, LAK and HSE06, and η here in r²SCAN", "rows": ["Ga 45 (5 O) 1.96 -11.2 20.0 20.1 20.7 0.33", "Ga 43 (4 O, was 5 O) 2.12 -19.0 18.6 18.6 19.3 0.93", "Ga 48 (4 O, was 5 O) 2.25 14.8 25.5 25.5 26.3 0.24", "O 138 (Ga2Zn, was Ga3) 2.30 4.42 4.99 4.71 5.17 0.57", "O 93 (Ga2Zn) 2.48 3.50 4.93 4.66 5.09 0.50", "Zn 61 (4 O) 2.70 33.7 35.2 35.9 35.4 0.38", "O 130 (Ga3Zn) 2.78 2.91 2.18 2.09 2.24 0.41", "O 151 (InGaZn2) 2.78 -2.70 -3.21 -3.11 -3.31 0.45", "O 146 (Ga2Zn) 2.83 3.01 4.29 4.04 4.44 0.17", "O 116 (Ga3) 2.92 5.31 5.88 5.54 6.07 0.27", "O 148 (InGaZn) 3.00 5.76 5.79 5.45 6.00 0.19", "O 89 (Ga2Zn) 3.12 4.99 5.35 4.98 5.55 0.40", "Ga 19 (4 O) 3.37 11.1 -10.5 -10.5 -10.8 0.74", "O 166 (InGa2Zn) 3.57 1.73 -1.68 -1.64 -1.70 0.93", "In 3 (6 O) 3.74 207 179 176 187 0.55", "O 107 (GaZn2, was GaZn3) 3.81 -2.44 3.28 3.09 3.38 0.60", "Ga 42 (5 O) 3.90 23.3 18.0 18.2 18.8 0.87", "O 142 (Ga2, was Ga3Zn) 3.93 -3.34 -4.19 -3.92 -4.43 0.80", "Ga 30 (5 O) 3.98 -15.4 19.3 19.3 19.8 0.90"]}, "run_times": ["r²SCAN ground state, with core levels and field gradients, in VASP, 2 runs (170 to 171 atoms): 555 to 694 s each on 16 vCPUs (AMD EPYC, Intel Xeon).", "LAK ground state, with core levels and field gradients, in VASP (170 atoms): 1,009 s on 16 vCPUs (Intel Xeon).", "HSE06 ground state, with core levels and field gradients, in VASP (170 atoms): 3,457 s on 16 vCPUs (Intel Xeon)."]}